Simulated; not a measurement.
{"subject": "Diffusion of one Al adatom at a B step (with a triangular microfacet), with Co in every second site of its edge, of Al(111)", "series": ["Al adatoms at a B step (with a triangular microfacet) of Al(111), with a solute in its edge, in which the solute changes"], "substrate": "The cell has Al₉₄Co₂ and one adatom, in 11.35 × 13.31 Å at 90°, and is 25.5 Å high. It was cut from the fcc crystal (a = 4.014 Å in PBEsol), with close-packed rows along x, and its lowest 48 atoms are held. The slab is the vicinal (3 3 2) face, whose straight steps have no kinks and lie only five or six rows apart. The added element's arrangement is a chosen model, and wasn't compared with others, such as mixed, clustered or misfitted ones. The clean slab was relaxed in each semilocal method, also from one random shake, after which it distorted by up to 1.00 Å in PBEsol (which lowers the cell by 0.28 eV) and by up to 1.02 Å in RPBE (which lowers the cell by 0.20 eV). Each method keeps its own lowest structure, and the others' began from r²SCAN+rVV10's. No other reconstruction was tried, whatever the real face does.", "method": {"PBEsol": "Plane-wave PAW in the DFT code, with a cutoff of 420 eV (the middle of a smooth one), 3 × 3 k-points centred on Γ, Gaussian smearing of 0.15 eV extrapolated to zero, and a dipole correction. Sites and saddles were run without spin, unless a test of each found a lower magnetic state. Each site and saddle is converged to 0.03 eV/Å on DFT's own forces, and each saddle's DFT curvature along its path is negative or nearly zero, unless a doubt says otherwise. Forces had an SCF tolerance of 1e-6 eV an atom, which is looser than the default. Each energy had the default, and the program's search for lower electronic states. In a magnetic slab that search keeps the order of the slab's moments.", "r²SCAN+rVV10": "Converged in the same way at its own lattice constant (-0.6%), with a cutoff of 510 eV. PBEsol's points didn't give its barriers, so it had a search of its own, from those paths.", "RPBE": "Converged in the same way at its own lattice constant (+1.3%), with a cutoff of 420 eV. Its points began at PBEsol's, and it had no search of its own for other sites or paths.", "search": "The learned potential PET-OMat-S v1.0.0 and then PET-OMAD-S v1.0.0, corrected to this case's 81 PBEsol points, proposed the structures. From 38 unlike places it found 13 sites and traced 12 paths between sites, and 2 exchanges with one surface atom, of which DFT followed the lowest if it came within about 0.6 eV of the hops. Every energy here is DFT's, but which sites a saddle joins, and the stability of each point in other directions, rest on that corrected potential.", "left_out": "The energies have no zero-point or thermal part, and no spin–orbit coupling. The cell is neutral, and the surface has no defects but those named."}, "known_errors": ["Against 5 measured barriers along steps, r²SCAN+rVV10's median error is 35% (0.27 eV), and against 10 measured Ehrlich–Schwoebel barriers it is 0.15 eV (120% of their mean size), with 0.68 eV the worst. PBEsol's are 39% and 136%, and RPBE's 30% and 98%. Always guessing the median measured value would err by 18% and 0.05 eV (44%), so both miss our marks. It was noticed afterwards that one measured descent probably counts from a trap at the step's brink. Counted so, r²SCAN+rVV10's median error falls to 0.10 eV (85%), which still misses. Real steps have kinks, at which descent can be easier. On flat faces, mostly of metals, r²SCAN+rVV10's barriers have a median error of 26% against 87 measurements, which misses our mark of 20%.", "Against 26 measured adsorption energies of metal atoms, nearly all on metals, r²SCAN+rVV10's median error is 26% (0.53 eV; always guessing the measured median gives 15%), and it binds too strongly in 21. That misses our mark of 10%.", "A harder search from other starts, begun on another potential, was made for 7 random cases of this sort (1 slower one had not ended, and may do worse). It changed none of 27 barriers by over 0.03 eV, and 1 more had a value in only one of the searches. Rearranged structures are only met by chance, and it met one over 0.1 eV below the usual search's lowest in none of those cases.", "In 4 random cases at steps, one more layer with a finer k-mesh and more vacuum changed barriers by a mean of 0.02 eV (4% of their mean size) and at most 0.05 eV, and adsorption energies by a mean of 0.01 eV (1% or less of their mean size) and at most 0.01 eV. It changed one case's Ehrlich–Schwoebel barriers by more, from +0.09 to -0.06 eV by a hop, and from -0.07 to -0.16 by exchange. Wider terraces weren't tried. "], "meanings": "An adsorption energy is from the clean slab and the free atom, and is negative where the atom binds. The terrace's hop runs along the step, between the first and second rows behind the edge's own. A barrier for descending counts from the lowest site at the brink, or from the terrace's if the brink has none. An Ehrlich–Schwoebel barrier is the descent's saddle less that of the terrace's hop. In an exchange the adatom takes the place of an atom of the edge, and pushes it out to the step's foot. Exchange on the terrace and along the foot isn't covered, though on some (100) faces it is the terrace's easier move.", "doubts": ["Some of these results are doubtful; see the notes after them."], "energies_eV": {"barrier for hopping along the step's foot": {"PBEsol": 0.898, "r²SCAN+rVV10": 0.912, "RPBE": 0.799}, "barrier for descending by a hop": {"PBEsol": 0.029, "RPBE": 0.011}, "adsorption energy at the step's foot": {"PBEsol": -3.988, "r²SCAN+rVV10": -3.89, "RPBE": -3.306}}, "not_found": ["PBEsol has no barrier for hopping on the terrace, as its search found no stable site or no path for that.", "The barrier for descending by a hop isn't given in r²SCAN+rVV10, as r²SCAN+rVV10's path falls into a lower well on the way, on the corrected potential.", "The barrier for descending by exchange isn't given in PBEsol, as r²SCAN+rVV10's path falls into a lower well on the way, on the corrected potential.", "The barrier for descending by exchange isn't given in r²SCAN+rVV10, as r²SCAN+rVV10's path falls into a lower well on the way, on the corrected potential.", "The barrier for descending by exchange isn't given in RPBE, as r²SCAN+rVV10's path falls into a lower well on the way, on the corrected potential."], "agreement_between_methods": ["The barrier for hopping along the step's foot spans 0.113 eV among these 3 methods, or 13% of their mean size.", "The adsorption energy at the step's foot spans 0.682 eV among these 3 methods, or 18% of their mean size.", "They agree on the sign of each energy that more than one of them gives."], "rates_per_second": {"about": "At 25, 100, 250 and 400 °C, for crossing one copy of that saddle from the site that its barrier counts from, by transition-state theory with no tunnelling or recrossing. Every method takes PBEsol's prefactors, which treat the adatom alone, on a held slab, as a quantum harmonic oscillator. The prefactors haven't been checked against measurements, and an error of 0.1 eV in a barrier changes a rate 49-fold at 25 °C and 5.6-fold at 400 °C.", "hopping on the terrace": {"prefactor": "5.7e12, 5.6e12, 5.5e12, 5.5e12 (assumed to be that for hopping along the step's foot, so these rates may be tenfold off or more)", "note": "The barrier is under 3 kT from 400 °C in r²SCAN+rVV10. The motion is then no longer by separate hops, and the rate is only a scale.", "r²SCAN+rVV10": "9.9e9, 3.5e10, 1.5e11, 3.3e11"}, "hopping along the step's foot": {"prefactor": "5.7e12, 5.6e12, 5.5e12, 5.5e12 (from vibrations of 4.6, 5.7 and 8.4 THz at the site, and 5.3 and 7.8 THz across the saddle)", "PBEsol": "3.7e-3, 4.1e0, 1.2e4, 1.0e6", "r²SCAN+rVV10": "2.2e-3, 2.7e0, 9.0e3, 8.1e5", "RPBE": "1.8e-1, 9.0e1, 1.1e5, 5.7e6", "fastest_over_slowest": "81, 34, 12, 7"}, "descending by a hop": {"prefactor": "3.7e12, 3.7e12, 3.7e12, 3.7e12 (from vibrations of 2.5, 3.1 and 7.5 THz at the site, and 1.9 and 7.9 THz across the saddle)", "note": "The barrier is under 3 kT from 25 °C in PBEsol and RPBE. The motion is then no longer by separate hops, and the rate is only a scale.", "PBEsol": "1.2e12, 1.5e12, 1.9e12, 2.2e12", "RPBE": "2.4e12, 2.6e12, 2.9e12, 3.1e12", "fastest_over_slowest": "2, 1.8, 1.5, 1.4"}}, "sites_and_saddles_in_PBEsol": {"site at the brink": {"nearest_neighbours_A": "1 Co at 2.30", "distance_beyond_the_edge's_row_A": -0.62, "height_over_the_edge's_row_A": 1.7, "most_displaced_atom_of_the_slab": "Co, by 0.13 Å", "adatom's_Bader_charge_e": 0.55, "adatom's_Hirshfeld_moment_muB": 0.0, "change_in_the_work_function_eV": 0.02, "atoms_around_the_adatom_A": "Al 0.00 0.00 0.00; Co -0.28 0.76 -2.15; Al 2.21 1.02 -1.46; Al 1.37 -1.42 -2.06; Al -1.40 -1.47 -2.02; Al -2.69 0.95 -1.57"}, "saddle of the descent by a hop": {"nearest_neighbours_A": "1 Co at 2.25", "distance_beyond_the_edge's_row_A": 0.15, "height_over_the_edge's_row_A": 1.71, "most_displaced_atom_of_the_slab": "Al, by 0.06 Å", "adatom's_Bader_charge_e": 0.61, "adatom's_Hirshfeld_moment_muB": 0.0, "change_in_the_work_function_eV": -0.04, "adatom's_rough_share_of_the_motion_along_the_path": 0.98, "atoms_around_the_adatom_A": "Al 0.00 0.00 0.00; Co 0.13 -0.07 -2.25; Al -2.40 0.19 -1.70; Al 2.55 0.27 -1.59; Al -1.09 -2.20 -2.17; Al 1.64 -2.13 -2.22; Al -1.11 1.57 -3.68"}, "saddle of the descent by exchange, whose barrier isn't given": {"nearest_neighbours_A": "1 Co at 2.25", "distance_beyond_the_edge's_row_A": 0.29, "height_over_the_edge's_row_A": 1.55, "most_displaced_atom_of_the_slab": "Al, by 0.31 Å", "adatom's_Bader_charge_e": 0.57, "adatom's_Hirshfeld_moment_muB": 0.0, "change_in_the_work_function_eV": -0.08, "adatom's_rough_share_of_the_motion_along_the_path": 0.21, "atoms_around_the_adatom_A": "Al 0.00 0.00 0.00; Co -0.64 -0.25 -2.14; Al 2.27 0.08 -1.44; Al 1.02 -2.21 -2.09; Al -2.99 0.02 -1.58; Al -1.70 -2.40 -2.02; Al 0.98 1.31 -3.46"}, "site at the step's foot": {"nearest_neighbours_A": "1 Co at 2.30, 1 Al at 2.66, 1 Al at 2.68", "distance_beyond_the_edge's_row_A": 0.72, "height_over_the_edge's_row_A": -0.03, "most_displaced_atom_of_the_slab": "Al, by 1.17 Å, with its neighbours 1 Al at 2.66, 1 Al at 2.71, 1 Al at 2.73, 1 Al at 2.76, 1 Al at 2.80, 1 Al at 2.82, 1 Al at 2.83, 1 Al at 2.84, 1 Al at 2.93, 1 Al at 2.98, 1 Al at 3.10 Å", "adatom's_Bader_charge_e": 0.56, "adatom's_Hirshfeld_moment_muB": 0.0, "change_in_the_work_function_eV": -0.06, "atoms_around_the_adatom_A": "Al 0.00 0.00 0.00; Co 1.66 -1.34 -0.87; Al -1.10 0.74 -2.30; Al -2.62 -0.58 -0.10; Al -0.49 -2.73 -0.56; Al 1.98 0.72 -1.95; Al 0.49 -1.67 -2.83; Al 0.48 3.00 -1.66; Al 3.82 -0.85 -0.03; Al -2.28 -1.77 -2.68; Al 2.32 -3.39 -0.19"}, "saddle along the step's foot": {"nearest_neighbours_A": "1 Al at 2.56, 1 Al at 2.58, 1 Al at 2.82, 1 Al at 2.91", "distance_beyond_the_edge's_row_A": 2.35, "height_over_the_edge's_row_A": -0.16, "most_displaced_atom_of_the_slab": "Al, by 0.24 Å", "adatom's_Bader_charge_e": -0.05, "adatom's_Hirshfeld_moment_muB": 0.0, "change_in_the_work_function_eV": -0.04, "adatom's_rough_share_of_the_motion_along_the_path": 0.81, "atoms_around_the_adatom_A": "Al 0.00 0.00 0.00; Al 0.14 -2.55 -0.17; Al -0.26 1.62 -1.98; Al 1.32 -1.06 -2.26; Al -1.55 -0.80 -2.33; Al 2.60 1.46 -1.89; Co -2.12 -2.68 -1.11; Co 2.61 -2.63 -0.77; Al -3.13 1.44 -1.91"}}, "clean_surface": {"work_function_eV": {"PBEsol": 4.2, "r²SCAN+rVV10": 4.21, "RPBE": 4.07}, "largest_Hirshfeld_moment_of_an_atom_muB": {"PBEsol": 0.0, "r²SCAN+rVV10": 1.32, "RPBE": 0.0}}, "free_atom": {"moment_muB": {"PBEsol": 1.0, "r²SCAN+rVV10": 1.0, "RPBE": 1.0}}, "notes_on_the_results": {"doubts": ["The search met a structure in which the atom has gone beneath the surface, or displaced or reacted with its atoms, and which is 0.09 eV lower in r²SCAN+rVV10. So any barriers are those of a metastable adatom, and the barrier to that structure, which wasn't calculated, may be lower.", "At the site at the step's foot one of the slab's atoms has moved by 1.2 Å, so the adatom is partly embedded or the surface has buckled under it.", "The clean slab is magnetic in r²SCAN+rVV10 (up to 1.32 μB on an atom), but not in PBEsol and RPBE. That magnetism may be an error of the functional, which its values then carry.", "The clean slab takes another structure in PBEsol and RPBE than in r²SCAN+rVV10, so their values are for unlike surfaces."]}, "run_times": ["r²SCAN+rVV10 relaxation of a bulk metal in the DFT code (1 atoms): 7 s on 8 vCPUs (AMD EPYC).", "r²SCAN+rVV10 relaxation of a clean slab (96 atoms): 562 s on 16 vCPUs (AMD EPYC).", "PBEsol relaxation of a bulk metal in the DFT code (1 atoms): 5 s on 8 vCPUs (AMD EPYC).", "PBEsol relaxation of a clean slab, 2 runs (96 atoms): 79 to 290 s each on 16 vCPUs (Intel Xeon 6975P-C).", "search for sites and paths on the learned potential PET-OMat-S v1.0.0 (97 atoms): 486 s on 8 vCPUs (Intel Xeon).", "PBEsol single points that steer the search in the DFT code, 12 runs (97 atoms): 44 to 142 s each on 16 vCPUs (AMD EPYC, AMD EPYC 9755, Intel Xeon, Intel Xeon 6975P-C).", "search for sites and paths on the learned potential PET-OMAD-S v1.0.0, corrected to the DFT points so far, 19 runs (97 atoms): 262 to 1,533 s each on 8 vCPUs (AMD EPYC, Intel Xeon).", "PBEsol points that settle a minimum, and its search for lower states, in the DFT code, 6 runs (97 atoms): 101 to 165 s each on 16 vCPUs (AMD EPYC).", "PBEsol points that settle a saddle, and its search for lower states, in the DFT code, 7 runs (97 atoms): 80 to 400 s each on 16 vCPUs (AMD EPYC, Intel Xeon).", "PBEsol single point of a clean slab, with the search for lower states, in the DFT code (96 atoms): 236 s on 16 vCPUs (AMD EPYC 9755).", "PBEsol states of a free atom in the DFT code (1 atoms): 65 s on 8 vCPUs (AMD EPYC).", "PBEsol single points for the adatom's vibrations in the DFT code, 4 runs (97 atoms): 116 to 161 s each on 16 vCPUs (AMD EPYC 9755, Intel Xeon 6975P-C).", "r²SCAN+rVV10 single point of a clean slab, with the search for lower states, in the DFT code (96 atoms): 1,416 s on 16 vCPUs (AMD EPYC 9755).", "r²SCAN+rVV10 states of a free atom in the DFT code (1 atoms): 249 s on 8 vCPUs (AMD EPYC).", "r²SCAN+rVV10 points that settle a minimum, and its search for lower states, in the DFT code, 2 runs (97 atoms): 655 to 969 s each on 32 vCPUs (AMD EPYC, Intel Xeon).", "r²SCAN+rVV10 points that settle a saddle, and its search for lower states, in the DFT code, 6 runs (97 atoms): 307 to 1,591 s each on 32 vCPUs (AMD EPYC, Intel Xeon).", "r²SCAN+rVV10 single points that steer the search in the DFT code, 17 runs (97 atoms): 117 to 507 s each on 16 vCPUs (AMD EPYC, Intel Xeon, Intel Xeon 6975P-C).", "search for sites and paths on the learned potential PET-OMAD-S v1.0.0, corrected to the DFT points so far, 2 runs (97 atoms): 445 to 865 s each on 16 vCPUs (AMD EPYC, Intel Xeon).", "r²SCAN+rVV10 points that settle a minimum, and its search for lower states, in the DFT code, 3 runs (97 atoms): 783 to 901 s each on 16 vCPUs (AMD EPYC, Intel Xeon).", "r²SCAN+rVV10 points that settle a saddle, and its search for lower states, in the DFT code, 8 runs (97 atoms): 409 to 2,579 s each on 16 vCPUs (AMD EPYC, Intel Xeon).", "RPBE relaxation of a bulk metal in the DFT code (1 atoms): 6 s on 8 vCPUs (AMD EPYC).", "RPBE relaxation of a clean slab, 2 runs (96 atoms): 117 to 636 s each on 16 vCPUs (AMD EPYC 9755, Intel Xeon 6975P-C).", "RPBE single point of a clean slab, with the search for lower states, in the DFT code (96 atoms): 244 s on 16 vCPUs (Intel Xeon 6975P-C).", "RPBE states of a free atom in the DFT code (1 atoms): 41 s on 8 vCPUs (AMD EPYC).", "RPBE points that settle a minimum, and its search for lower states, in the DFT code, 2 runs (97 atoms): 104 to 141 s each on 16 vCPUs (AMD EPYC).", "RPBE points that settle a saddle, and its search for lower states, in the DFT code, 6 runs (97 atoms): 124 to 250 s each on 16 vCPUs (AMD EPYC, Intel Xeon).", "PBEsol points that settle a saddle, and its search for lower states, in the DFT code, 2 runs (97 atoms): 27 to 56 s each on one H100.", "PBEsol single points for the adatom's vibrations in the DFT code (97 atoms): 15 s on one H100.", "r²SCAN+rVV10 single points that steer the search in the DFT code, 11 runs (97 atoms): 15 to 27 s each on one H100.", "r²SCAN+rVV10 points that settle a minimum, and its search for lower states, in the DFT code, 3 runs (97 atoms): 37 to 69 s each on one H100.", "r²SCAN+rVV10 points that settle a saddle, and its search for lower states, in the DFT code, 9 runs (97 atoms): 44 to 94 s each on one H100.", "PBEsol points that settle a minimum, and its search for lower states, in the DFT code (97 atoms): 31 s on one H100.", "RPBE points that settle a minimum, and its search for lower states, in the DFT code (97 atoms): 36 s on one H100."]}